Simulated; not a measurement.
{"formula": "Cs2RbRh3F12", "space_group": "R-3m", "property": "band gap", "method": {"name": "HSE06, without phonons or spin–orbit coupling, but for the values that name the coupling", "program": "dft", "known_error": "In our tests on 13 compounds of Ru, Rh or Os without moments, to which it gave under 2.3 eV, HSE06's gap was always wider than the measured one, by 0.35 eV on average."}, "notes": ["If this gap lies between the filled and the empty d levels of Rh, excitations within that shell can absorb light far below it.", "The change that spin–orbit coupling makes to the gap is from HSE06 made self-consistent with it.", "Coordinates of k are in the reciprocal axes of the conventional cell."], "values": {"band_gap_eV": 3.24, "gap_type": "direct", "valence_top_at": "zone-boundary point k = (0, 0, 1.5)", "conduction_bottom_at": "zone-boundary point k = (0, 0, 1.5)", "least_direct_gap_eV": 3.24, "band_gap_with_spin_orbit_eV": 3.08, "least_direct_gap_with_spin_orbit_eV": 3.08}, "structure": {"cell": {"a": 7.401, "c": 19.518}, "sites": [["Cs", "6c", 0, 0, 0.3818], ["Rb", "3a", 0, 0, 0], ["Rh", "9d", 0.5, 0, 0.5], ["F", "18h", 0.1346, 0.8654, 0.1488], ["F", "18h", 0.1428, 0.8572, 0.7341]], "relaxed_in": "r²SCAN", "starting_structure": "a calculated one from the Alexandria database"}, "ground_state": {"method": "r²SCAN", "program": "dft", "energy_above_hull_meV_per_atom": 0, "band_gap_eV": 1.42, "magnetic_order": "none"}, "run_times": {"this_property": ["HSE06 single point (18 atoms, 4×4×4 k-mesh): 23 s on 16 vCPUs (AMD EPYC).", "r²SCAN+SOC single point with band energies (18 atoms, 25 k-points, with a search for the band edges over many further k-points): 14 s on 16 vCPUs (AMD EPYC).", "HSE06 single point with band energies (18 atoms, 3×3×3 k-mesh, bands at 3 k-points): 17 s on 16 vCPUs (AMD EPYC).", "HSE06+SOC single point with band energies (18 atoms, 3×3×3 k-mesh, bands at 1 k-point): 62 s on 32 vCPUs (AMD EPYC).", "Together these used 47 vCPU-minutes."]}}